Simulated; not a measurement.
{"formula": "NiPt", "space_group": "C2/m", "property": "surface energy and work function", "of": {"face": "(0 0 1)", "termination": "Ni, with Pt at 0.98 Å beneath it as cut"}, "method": {"name": "r²SCAN on a slab", "program": "dft", "known_error": "In our r²SCAN tests on four faces of Fe and Ni, work functions were 0.25 to 1.0 eV too low, and Fe's mean surface energy matched measurement; other magnets' are untested."}, "notes": ["The slab was started in the crystal's magnetic order, and no other was tried at the face.", "The surface stress is rough: in our test on one face of a metal, it went from 0.8 to 1.9 N/m with the mesh and the thickness.", "The moments are sizes, for each element's outermost atoms, however deep those lie. Each is within a sphere whose radius is about 0.4 of its atom's shortest bond, so a change in that bond at the face changes the value by that alone.", "The slab is bare and stoichiometric. A learned potential (PET-OMat) chose its cut and starting positions, from which r²SCAN relaxed it. A reconstruction may have been missed, and no other thickness was tried.", "The values leave out spin–orbit coupling.", "The remaining notes are on the crystal's structure and ground state.", "r²SCAN can give a metal moments that are too large, or that the real one lacks, and can choose the wrong order."], "caution": "The crystal's structure or ground state is in some doubt; see the notes after the results.", "structure": {"cell": {"a": 8.833, "b": 2.711, "c": 4.484, "beta": 101.89}, "sites": [["Ni", "4i", 0.1307, 0, 0.3702], ["Pt", "4i", 0.3803, 0, 0.146]], "relaxed_in": "r²SCAN", "starting_structure": "a calculated one from the Alexandria database", "slab": {"atoms": 12, "thickness_A": 13.2, "surface_cell": {"a": 2.71, "b": 4.62, "gamma": 72.9}}}, "values": {"surface_energy_J_per_m2": 2.07, "work_function_eV": 4.66, "tensile_surface_stress_averaged_over_directions_N_per_m": 1.0, "outer_atoms_move_out_from_slab_middle_A": {"Ni": -0.16}, "moment_within_spheres_of_topmost_atoms_μB": {"Ni": 1.08, "Pt": 0.35}, "their_moment_within_spheres_in_the_crystal_μB": {"Ni": 0.95, "Pt": 0.39}}, "ground_state": {"method": "r²SCAN", "program": "dft", "energy_above_hull_meV_per_atom": 35, "magnetic_order": "ferromagnetic"}, "notes_on_the_results": {"notes": ["The cut breaks 33.4 Ni–Pt (2.58 Å) and 25.1 Ni–Ni (2.57 to 2.79 Å) bonds per nm², for the two new faces together.", "The remaining notes are on the crystal's structure and ground state.", "The crystal lies 35 meV per atom above another structure of this formula, one from the Materials Project in space group P4/mmm."]}, "run_times": {"this_property": ["The learned potential PET-OMat, first guess at the structure, which DFT may not use (4 atoms): 12 s on 4 vCPUs (AMD EPYC).", "The learned potential PET-OMat, screening and relaxations of candidate slabs, 3 runs (at most 96 atoms): from 19 s (1 face) to 89 s (13 faces) on 16 vCPUs, summing to 2.2 min.", "r²SCAN relaxation in a fixed cell, 4 runs (12 atoms, spin-polarised, cell with vacuum): from 34 s (126 k-points, 4 steps) to 49 s (112 k-points, 6 steps) on 16 vCPUs (AMD EPYC), summing to 2.6 min.", "r²SCAN single point, 7 runs (spin-polarised): from 37 s (12 atoms, 260 k-points, cell with vacuum) to 69 s (12 atoms, 240 k-points, cell with vacuum) on 16 vCPUs (AMD EPYC), summing to 5.6 min.", "Together these used 2.8 vCPU-hours.", "These runs were for 4 cuts of its faces together."]}}